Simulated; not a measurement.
{"formula": "C14H8N2O4", "space_group": "Pc", "property": "refractive index and optical absorption", "method": {"name": "r²SCAN+rVV10 by independent particles, moved to HSE06's gap, without excitons, local fields, phonons or spin–orbit coupling", "program": "dft", "known_error": "In our tests on three crystals of molecules or rare-gas atoms the refractive index was 6 to 9% too high, partly because their relaxed cells are denser than the measured ones."}, "notes": ["Local fields, which are strong in a molecule or a molecular ion, would lower the index most along its bonds, and can halve the birefringence, though they hardly changed a carbonate's.", "The onsets rest on HSE06's gap, which is too narrow in such crystals, and leave out excitons, which lower a real edge and so take back much of that error, or reverse it. In our two tests, that gap lay 0.3 and 0.4 eV above the measured edge of absorption.", "Coordinates of k are in the reciprocal axes of the conventional cell.", "The remaining notes are on the crystal's structure and ground state.", "In a crystal of molecules, the gap in r²SCAN+rVV10 was typically 35 to 45% narrower than by G₀W₀ in our tests."], "values": {"refractive_index_at_long_wavelengths": 1.88, "electronic_permittivity": 3.52, "refractive_index_at_589_nm": 1.96, "refractive_index_at_589_nm_by_polarisation": {"along b": 1.65, "at 14° from a": 2.04, "at 25° from c": 2.15}, "birefringence_at_long_wavelengths": 0.434, "birefringence_at_589_nm": 0.499, "abbe_number": 14, "onset_of_direct_absorption_at_1_per_μm_eV": 3.24, "onset_above_band_gap_eV": 0.28, "onset_of_direct_absorption_at_10_per_μm_eV": 3.95, "direct_absorption_at_589_nm_per_μm": 0, "efficiency_of_an_ideal_solar_cell_0.5_μm_thick_by_direct_absorption_percent": 2.2}, "structure": {"cell": {"a": 6.598, "b": 3.601, "c": 23.713, "beta": 101.1}, "sites": [["C", "2a", 0, 0.0423, 0], ["C", "2a", 0.0631, -0.0162, 0.563], ["C", "2a", 0.0983, 0.0889, 0.6793], ["C", "2a", 0.2466, 0.1177, 0.0983], ["C", "2a", 0.262, 0.06, 0.1572], ["C", "2a", 0.3556, 0.1051, 0.3652], ["C", "2a", 0.4424, 0.2537, 0.3214], ["C", "2a", 0.4749, 0.053, 0.4197], ["C", "2a", 0.6518, 0.3395, 0.3332], ["C", "2a", 0.683, 0.1519, 0.4305], ["C", "2a", 0.7317, 0.23, 0.5367], ["C", "2a", 0.7755, 0.2923, 0.3871], ["C", "2a", 0.9005, 0.1371, 0.585], ["C", "2a", 0.9134, 0.1903, 0.6433], ["H", "2a", 0.1133, 0.1304, 0.7252], ["H", "2a", 0.1942, 0.027, 0.357], ["H", "2a", 0.3719, 0.2382, 0.0809], ["H", "2a", 0.3517, 0.3033, 0.279], ["H", "2a", 0.4038, 0.1342, 0.1862], ["H", "2a", 0.4067, 0.0655, 0.9536], ["H", "2a", 0.787, 0.3073, 0.6606], ["H", "2a", 0.9356, 0.3759, 0.3952], ["O", "2a", 0.0906, 0.176, 0.9651], ["O", "2a", 0.5697, 0.3867, 0.5369], ["O", "2a", 0.6306, 0.4081, 0.7429], ["O", "2a", 0.9338, 0.4614, 0.7968], ["N", "2a", 0.7454, 0.4994, 0.2879], ["N", "2a", 0.8, 0.1124, 0.4865]], "relaxed_in": "r²SCAN+rVV10", "starting_structure": "a measured one from the Crystallography Open Database"}, "ground_state": {"method": "r²SCAN+rVV10", "program": "dft", "energy_above_hull_meV_per_atom": 346, "magnetic_order": "none"}, "notes_on_the_results": {"notes": ["Every transition is moved up by 0.81 eV, which makes the least direct gap 3.24 eV, as in HSE06. The band gap in HSE06 is 2.97 eV, and without phonons nothing is absorbed between the two.", "The transition across r²SCAN+rVV10's least direct gap, at the zone-boundary point k = (0.5, 0, 0), is weak: its Kane energy 2|p|²/m is 0.10 eV, as a mean over polarisations. Several states lie at each end, and the Kane energy is summed over those at one end. The first transition at that point whose mean Kane energy is 1 eV or more lies 0.71 eV higher.", "Some polarisation reaches 1 per μm at 3.24 eV, and at 3.75 eV all of them do, a spread of 0.50 eV. The first polarisation lies at 5° from a and the last at 25° from c, 81° apart.", "Up to 10 eV, the mean ε₂, smoothed by 0.1 eV, has 5 peaks, of which the lowest in energy and the most prominent are 4.7 at 4.3 eV, 5.5 at 5.2 eV, 3.0 at 6.5 eV and 1.4 at 7.5 eV.", "Sunlight (AM1.5G) offers 2.0 mA/cm² above the band gap of 2.97 eV, of which a film 500 nm thick on a mirror, with no reflection at its front, absorbs 0.9 by direct transitions. With only the radiative loss of a perfect absorber with that gap, a film's efficiency would be 2.2%."]}, "run_times": {"this_property": ["HSE06 single point with band energies (56 atoms, 24 k-points, bands at 4 k-points): 45 s on 32 vCPUs (Intel Xeon).", "r²SCAN+rVV10 single point with independent-particle optics (56 atoms, 32 k-points, 16-point k-mesh for the optics, 233 bands, k·p interpolation between the k-points): 61 s on 16 vCPUs (Intel Xeon).", "r²SCAN+rVV10 single point with independent-particle optics (56 atoms, 32 k-points, 1 k-point for the optics, 73 empty bands): 78 s on 16 vCPUs (Intel Xeon).", "Together these used 61 vCPU-minutes."]}}